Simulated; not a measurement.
{"formula": "La2MgAl", "space_group": "Fm-3m", "property": "Bader charges", "method": {"name": "r²SCAN, with Bader's analysis of the density", "program": "our DFT code", "known_error": "In our tests on over 100 crystals, our DFT code's and VASP's mean charges of an element differed by 0.01 e in the median, and by about 0.3 e at most, in perchlorates, where our DFT code's match a calculation with all the electrons."}, "notes": ["A Bader charge is not an oxidation state: in a salt it's usually smaller, and in an alloy it also counts how the atoms share the space.", "Our own script averages the atoms' charges, and gives any maximum of the density on a bond between two like atoms of a non-metal or metalloid to those atoms.", "Electrons between the atoms, as in an electride, count as an atom's unless the density has a maximum there."], "structure": {"cell": {"a": 7.763}, "sites": [["La", "8c", 0.25, 0.25, 0.25], ["Mg", "4a", 0, 0, 0], ["Al", "4b", 0.5, 0.5, 0.5]], "relaxed_in": "r²SCAN", "starting_structure": "a calculated one from the Materials Project"}, "values": {"mean_charges_e": {"La": 0.92, "Mg": -0.05, "Al": -1.78}, "mean_basin_volumes_Å3": {"La": 28.4, "Mg": 22.6, "Al": 37.7}}, "ground_state": {"method": "r²SCAN", "program": "our DFT code", "energy_above_hull_meV_per_atom": 24, "magnetic_order": "none"}, "run_times": {"this_property": ["Our DFT code, r²SCAN single point with Bader charges (4 atoms, 12×12×12 k-mesh): 11 s on 4 vCPUs (AMD EPYC)."]}}